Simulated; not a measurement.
{"material": "I4/mmm VNi₃(101) on P4/mbm Mo₃B₂(100)", "family": "joints between two conductors", "design": {"substrate": "Mo3B2", "film": "VNi3", "fit": 1}, "method": "One abrupt interface between two stoichiometric slabs in vacuum, at 0 K, with the film strained to the substrate. Indices are on the axes of each space group's standard setting. Each crystal was relaxed beforehand in r²SCAN+rVV10 in VASP. The learned potential PET-MAD ranked its faces and endings, and with D3 chose the arrangement, and but for magnetic metals and some other magnets set the film's thinning and inner displacements and each slab's far face, which DFT holds as they are. r²SCAN+rVV10 in our DFT code (PAW, 480 eV, dipole correction) relaxed up to 6 Å on each side of the interface, and the same atoms of each slab alone, for up to three pairs of endings. The values are those of the pair with the highest work of separation less the cost of its two cuts, which is the potential's less what the bare slabs gain in DFT.", "check_against_measurements": {"summary": "The works were compared with published values for 30 pairs. The 6 pairs of solid elements, whose values rest on estimated surface energies, were 0.27 J/m² off (root mean square), but the 24 of a metal on a carbide, nitride or boride, mostly measured as liquid drops and then raised by 28% (the median by which the solid metals' calculated surface energies exceed their liquids' measured surface tensions), were 1.3 J/m² too high on average, and their differences hardly beat predicting none (1.15 against 1.26 J/m²). The work functions of 41 faces, nearly all of elements, were 0.31 eV off, and 0.11 eV too low on average. Works between other compounds, and the distance, are unchecked. About a fifth of the library was added after this comparison: most of its magnets, ordered alloys and semimetals, every crystal of over 24 atoms, and those with Pr, Nd or a noble gas.", "properties": {"work of separation": {"bar": "missed, with an error in a change of 1.18 J/m², against a bar of 0.45 and 1.44 for predicting no change", "least_change_taken_as_resolved": "1.45 J/m²"}, "contact potential": {"bar": "missed, with an error in a change of 0.41 eV, against a bar of 0.30 and 0.82 for predicting no change", "least_change_taken_as_resolved": "0.45 eV"}}}, "warnings": ["Nothing tests how far the two crystals would react in time, or whether this interface could be grown. Other faces, endings or oxygen contents can give very different values."], "caution": "Some of these results are doubtful; see the notes after them.", "substrate": {"formula": "Mo3B2", "space_group": "P4/mbm", "lattice_lengths_A": [6.01, 6.01, 3.142], "face": "(100)", "cells_in_the_ending": 1, "outer_planes_before_relaxing": "Mo, B at 0.7 Å, Mo at 1.0 Å, Mo at 2.0 Å", "on_the_relaxed_bare_face": "each element's outermost atom lies at a depth of 0.0 Å for Mo and 0.7 Å for B", "bare_work_function_eV": 3.84}, "film": {"formula": "VNi3", "space_group": "I4/mmm", "lattice_lengths_A": [3.484, 3.484, 7.109], "face": "(101)", "cells_in_the_ending": 1, "outer_planes_before_relaxing": "V, Ni at 0.8 Å, Ni at 1.6 Å, Ni at 2.3 Å", "on_the_relaxed_bare_face": "each element's outermost atom lies at a depth of 0.0 Å for V and 0.6 Å for Ni", "note": "The lattice lengths are the unstrained crystal's, and the bare levels the strained film's.", "bare_work_function_eV": 3.68}, "fit": "4 cells of VNi₃(101) on 3 of Mo₃B₂(100), with [13-1] along [01-1], in 56.7 Å² and 124 atoms; the film is strained by +4.3% and −1.5% in the plane and −0.7% along its normal", "values": {"work_of_separation_J_per_m2": 6.15, "shortest_distance_across_A": 2.03, "contact_potential_eV": -0.15}, "standard_errors": {"work_of_separation_J_per_m2": 0.18, "contact_potential_eV": 0.35, "shortest_distance_across_A": 0.05}, "definitions": {"work_of_separation_J_per_m2": "The energy to part the interface into two relaxed slabs, with the film still strained.", "shortest_distance_across_A": "The shortest distance between an atom of the substrate and one of the film.", "contact_potential_eV": "The film's work function less the substrate's, on the bare faces that join.", "standard_errors": "Rough allowances for tied endings, a field in a slab, charge in r²SCAN's bands or a semimetal's gap on the k-mesh. They aren't statistical, and leave out the method's own error."}, "search": ["the learned potential PET-MAD, with D3's dispersion, relaxed 126 placings of 9 pairs of endings, and has a work of separation of 6.50 J/m² for this one", "Mo₃B₂ ends, before relaxing and in one cell of its face, in Mo, B at 0.7 Å, Mo at 1.0 Å, Mo at 2.0 Å", "VNi₃ ends, before relaxing and in one cell of its face, in V, Ni at 0.8 Å, Ni at 1.6 Å, Ni at 2.3 Å"], "other_endings": ["in the same DFT with Mo₃B₂ ending in Mo, B at 0.4 Å, Mo at 1.0 Å, B at 1.7 Å, which ranks 0.11 J/m² behind: contact potential −0.85 eV and work of separation 5.78 J/m², with a bare work function of 4.54 eV for Mo₃B₂ and V–B nearest across (its joined cell's furthest atom, of V, moved 2.02 Å; less sure, for a rearranged joined cell)", "in the same DFT with VNi₃ ending in Ni, V at 0.8 Å, Ni at 1.6 Å, Ni at 2.3 Å, which ranks 0.25 J/m² behind: contact potential +0.89 eV and work of separation 5.81 J/m², with a bare work function of 4.72 eV for VNi₃ and Ni–B nearest across (its joined cell's furthest atom, of V, moved 1.74 Å; less sure, for a rearranged joined cell)", "another pair of endings ties with the first, in this ranking or in the potential's alone, so its values could have come first"], "bonding": "shortest distance across 2.03 Å (Ni–B, the film's atom first); contacts within 1.17 times their covalent radii and 0.7 Å of both atoms' shortest: Ni–B 1.8 per nm² at 2.03 Å, V–B 10.6 per nm² at 2.16–2.47 Å, Ni–Mo 24.7 per nm² at 2.44–3.08 Å, V–Mo 15.9 per nm² at 2.45–3.06 Å", "structure": {"cell_A": [[3.142, 6.01, 0.0], [-6.284, 6.01, 0.0], [0.0, 0.0, 38.4]], "symbols": "B Mo Mo B Mo B Mo Mo B Mo B Mo Mo B Mo B Mo Mo B Mo B Mo Mo B Mo B Mo Mo B Mo B Mo Mo B Mo B Mo Mo B Mo B Mo Mo B Mo B Mo Mo B Mo B Mo Mo B Mo B Mo Mo B Mo Ni Ni Ni V Ni Ni Ni V Ni Ni Ni V Ni Ni Ni V Ni Ni Ni V Ni Ni Ni V Ni Ni Ni V Ni Ni Ni V Ni Ni Ni V Ni Ni Ni V Ni Ni Ni V Ni Ni Ni V Ni Ni Ni V Ni Ni Ni V Ni Ni Ni V Ni Ni Ni V", "substrate_atoms": 60, "positions_from_the_learned_potential_A": [[-3.14, 8.42, 7.46], [-1.57, 9.99, 7.77], [-1.57, 7.05, 8.46], [-3.14, 11.35, 8.88], [-3.14, 9.04, 9.61], [-3.14, 6.71, 10.18], [-4.71, 5.01, 10.65], [-1.57, 7.96, 11.56], [-3.14, 9.7, 11.91], [-3.14, 6.01, 12.58], [-3.14, 8.33, 13.26], [-1.57, 10.05, 13.62], [-1.57, 7.05, 14.53], [-3.14, 11.35, 14.91], [-3.14, 9.02, 15.59], [-3.16, 6.65, 16.26], [-4.74, 4.98, 16.63], [-1.63, 7.91, 17.49], [-3.1, 9.68, 18.05], [-3.23, 5.79, 18.68], [0.0, 2.41, 7.46], [1.57, 3.98, 7.77], [-4.71, 7.05, 8.46], [0.0, 5.34, 8.88], [-0.0, 3.03, 9.61], [0.0, 0.7, 10.18], [1.57, 5.01, 10.65], [-4.71, 7.96, 11.56], [0.0, 3.69, 11.91], [0.0, 0.0, 12.58], [0.0, 2.33, 13.25], [1.57, 4.04, 13.63], [-4.72, 7.03, 14.53], [0.02, 5.34, 14.91], [-0.01, 3.02, 15.56], [-0.01, 0.69, 16.26], [1.61, 5.01, 16.65], [-4.71, 7.99, 17.4], [0.08, 3.8, 17.84], [0.0, 0.09, 18.67], [0.0, 8.42, 7.46], [-1.57, 3.98, 7.77], [1.57, 7.05, 8.46], [-3.14, 5.34, 8.88], [-3.14, 3.03, 9.61], [0.0, 6.71, 10.18], [-1.57, 5.01, 10.65], [-1.57, 1.95, 11.56], [-3.14, 3.69, 11.91], [-0.0, 6.01, 12.58], [0.0, 8.34, 13.25], [-1.57, 4.04, 13.62], [1.58, 7.05, 14.54], [-3.15, 5.32, 14.9], [-0.01, 9.0, 15.56], [0.01, 6.7, 16.27], [-1.55, 4.99, 16.6], [-1.58, 1.99, 17.5], [-3.1, 3.7, 17.77], [0.06, 6.1, 18.64], [0.83, 4.72, 30.94], [-4.53, 8.49, 30.34], [-3.58, 10.76, 29.55], [-2.66, 8.57, 28.86], [1.43, 3.33, 28.01], [2.36, 5.6, 27.27], [-2.99, 9.39, 26.49], [1.09, 4.17, 25.74], [-4.26, 7.93, 24.97], [-3.35, 10.2, 24.18], [0.72, 4.95, 23.42], [-4.7, 8.72, 22.57], [2.55, 5.0, 21.91], [-2.67, 8.92, 21.32], [0.16, 2.53, 19.43], [-1.45, 4.15, 19.36], [-2.32, 7.73, 30.94], [-1.39, 5.48, 30.34], [-0.43, 7.76, 29.55], [0.48, 5.56, 28.86], [-1.71, 6.33, 28.01], [-0.78, 8.61, 27.27], [0.15, 6.38, 26.49], [-2.05, 7.17, 25.74], [-1.12, 4.93, 24.97], [-0.18, 7.22, 24.21], [-2.39, 7.98, 23.47], [-1.4, 5.79, 22.63], [-0.47, 8.12, 21.95], [0.4, 5.76, 21.12], [-1.66, 6.78, 20.37], [-3.76, 7.97, 19.64], [-2.32, 3.22, 30.94], [1.76, 6.98, 30.34], [-0.43, 3.25, 29.55], [0.48, 1.06, 28.86], [-1.71, 1.83, 28.01], [-0.78, 4.1, 27.27], [0.15, 1.88, 26.49], [-2.05, 2.66, 25.74], [2.03, 6.43, 24.97], [-0.18, 2.71, 24.17], [-2.35, 3.51, 23.43], [1.67, 7.23, 22.64], [-0.53, 3.45, 21.73], [0.36, 1.11, 21.16], [1.2, 7.87, 20.24], [-0.9, 9.06, 19.59], [-5.46, 6.22, 30.94], [-1.39, 9.99, 30.34], [-3.58, 6.26, 29.55], [-2.66, 4.06, 28.86], [-4.86, 4.83, 28.01], [-3.92, 7.1, 27.27], [-2.99, 4.88, 26.49], [-5.2, 5.67, 25.74], [-1.12, 9.44, 24.97], [-3.3, 5.74, 24.19], [-5.52, 6.49, 23.45], [-1.44, 10.35, 22.75], [-3.63, 6.61, 21.84], [-2.77, 4.42, 21.19], [-4.99, 5.0, 20.43], [1.72, 4.27, 19.61]], "relaxed_positions_A": [[-3.14, 8.42, 7.46], [-1.57, 9.99, 7.77], [-1.57, 7.05, 8.46], [-3.14, 11.35, 8.88], [-3.14, 9.04, 9.61], [-3.14, 6.71, 10.18], [-4.71, 5.01, 10.65], [-1.57, 7.96, 11.56], [-3.14, 9.7, 11.91], [-3.14, 6.01, 12.58], [-3.14, 8.35, 13.26], [-1.57, 10.05, 13.61], [-1.57, 7.05, 14.54], [-3.13, 11.36, 14.91], [-3.14, 9.02, 15.62], [-3.16, 6.64, 16.28], [-4.73, 4.97, 16.64], [-1.62, 7.89, 17.5], [-3.12, 9.67, 18.03], [-3.25, 5.76, 18.74], [0.0, 2.41, 7.46], [1.57, 3.98, 7.77], [-4.71, 7.05, 8.46], [0.0, 5.34, 8.88], [-0.0, 3.03, 9.61], [0.0, 0.7, 10.18], [1.57, 5.01, 10.65], [-4.71, 7.96, 11.56], [0.0, 3.69, 11.91], [0.0, 0.0, 12.58], [0.0, 2.34, 13.25], [1.58, 4.05, 13.62], [-4.71, 7.05, 14.53], [0.02, 5.35, 14.91], [-0.01, 3.02, 15.58], [-0.01, 0.67, 16.28], [1.61, 4.99, 16.62], [-4.72, 7.96, 17.41], [0.09, 3.82, 17.86], [0.03, 0.08, 18.72], [0.0, 8.42, 7.46], [-1.57, 3.98, 7.77], [1.57, 7.05, 8.46], [-3.14, 5.34, 8.88], [-3.14, 3.03, 9.61], [0.0, 6.71, 10.18], [-1.57, 5.01, 10.65], [-1.57, 1.95, 11.56], [-3.14, 3.69, 11.91], [0.0, 6.01, 12.58], [0.0, 8.35, 13.25], [-1.56, 4.05, 13.63], [1.58, 7.07, 14.53], [-3.14, 5.34, 14.92], [-0.01, 9.01, 15.57], [0.01, 6.69, 16.27], [-1.55, 4.99, 16.62], [-1.58, 1.96, 17.5], [-3.09, 3.69, 17.77], [0.08, 6.11, 18.67], [0.84, 4.73, 30.98], [-4.52, 8.49, 30.38], [-3.56, 10.77, 29.59], [-2.65, 8.57, 28.9], [1.44, 3.34, 28.05], [2.38, 5.61, 27.31], [-2.97, 9.4, 26.53], [1.1, 4.17, 25.79], [-4.24, 7.94, 25.01], [-3.34, 10.21, 24.21], [0.73, 4.94, 23.45], [-4.66, 8.74, 22.61], [2.56, 5.0, 21.92], [-2.65, 8.93, 21.34], [0.14, 2.52, 19.42], [-1.44, 4.19, 19.37], [-2.3, 7.73, 30.98], [-1.37, 5.49, 30.38], [-0.42, 7.77, 29.59], [0.49, 5.57, 28.9], [-1.7, 6.34, 28.05], [-0.77, 8.61, 27.31], [0.17, 6.39, 26.53], [-2.04, 7.18, 25.79], [-1.1, 4.94, 25.01], [-0.16, 7.23, 24.25], [-2.37, 7.98, 23.5], [-1.39, 5.79, 22.67], [-0.46, 8.11, 21.97], [0.39, 5.76, 21.16], [-1.66, 6.78, 20.37], [-3.77, 7.96, 19.68], [-2.3, 3.22, 30.98], [1.77, 6.99, 30.38], [-0.42, 3.26, 29.59], [0.49, 1.06, 28.9], [-1.7, 1.83, 28.05], [-0.77, 4.11, 27.31], [0.17, 1.88, 26.53], [-2.04, 2.67, 25.79], [2.04, 6.44, 25.01], [-0.17, 2.72, 24.2], [-2.34, 3.51, 23.46], [1.69, 7.22, 22.66], [-0.5, 3.44, 21.76], [0.37, 1.13, 21.17], [1.21, 7.87, 20.27], [-0.87, 9.05, 19.61], [-5.44, 6.23, 30.98], [-1.37, 10.0, 30.38], [-3.56, 6.26, 29.59], [-2.65, 4.07, 28.9], [-4.84, 4.84, 28.05], [-3.91, 7.11, 27.31], [-2.97, 4.89, 26.53], [-5.18, 5.67, 25.79], [-1.1, 9.44, 25.01], [-3.29, 5.74, 24.22], [-5.51, 6.49, 23.47], [-1.42, 10.34, 22.78], [-3.62, 6.62, 21.88], [-2.73, 4.44, 21.24], [-4.96, 5.03, 20.49], [1.7, 4.29, 19.61]], "largest_force_eV_per_A": 0.049}, "notes_on_the_results": {"warnings": ["The joined cell has rearranged, moving an atom of Ni in VNi₃ by 1.8 Å, and another search could end elsewhere."]}, "run_times": ["structure search with the learned potential PET-MAD and D3 (124 atoms): 492 s on 16 vCPUs (AMD EPYC).", "r²SCAN+rVV10 relaxation of a slab in our DFT code, 7 runs (60 to 124 atoms): 42 to 581 s each on 16 vCPUs (AMD EPYC, Intel Xeon).", "r²SCAN+rVV10 single point of a slab in our DFT code, 7 runs (60 to 124 atoms): 28 to 523 s each on 16 vCPUs (AMD EPYC, Intel Xeon)."]}